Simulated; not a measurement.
{"material": "PtSi on Ga₂AsSb(001)", "family": "semiconductors under one contact", "design": {"semiconductor": "Ga2AsSb", "face": "(001)", "contact": "PtSi"}, "name": "PtSi on Ga₂AsSb(001)", "semiconductor": "Ga2AsSb", "semiconductor_face": "(001)", "contact": "PtSi", "contact_structure": "MnP type", "contact_space_group": "Pnma", "spin": "none, so any magnetic order is left out", "terminating_element": null, "segregated_element": null, "method": "Periodic cells of alternating semiconductor and contact, each with two interfaces and its own orientation of the contact, which takes the strain. The learned potential PET-MAD chose each cell's endings and arrangement. Our DFT code then relaxed all but the semiconductor's middle in r²SCAN (PAW, 480 eV). A barrier joins r²SCAN's Fermi level to the bulk's HSE06 band edges through the electrostatic potential in that middle, with spin–orbit coupling in the valence edge. It and the interface energy are means of the cell's two interfaces. The interface energy is against the bulk semiconductor and the strained contact, whose strain energy is the learned potential's, at the chemical potentials given, which are in the middle of any range that is left free, and against the pure element for any added atoms. That with no reservoir has each cell at the potentials that favour it least, of those that the two crystals allow with the difference between the two mixed elements held as given. A relaxation has settled once its forces are under 0.12 eV/Å and the next step promises under 0.03 eV, or once they are under 0.35 eV/Å and two steps have gained under 0.03 eV.", "check_against_measurements": {"summary": "The calculated electron barriers were compared with 84 published values, for cleanly laid metals and a few silicides on 16 semiconductors, and their difference between two semiconductors under one contact was 0.42 eV off (root mean square), or 0.38 eV without two partly finished cases. Diamond, SiC, GaN and ZnO were then set aside, as their barriers had been 0.6 to 1.2 eV off in separate checks of changing the contact, and on the other eleven it was 0.30 eV off, against 0.58 eV for predicting none, with barriers that were 0.16 eV too low on average, and nearly 0.4 eV on ZnS, ZnTe and CdTe. The difference between two contacts on one III–V crystal was worse than predicting none, and so was that between two nitrides or other such compounds on Si or Ge. On Ge, counting a later comparison, six of the seven contacts that were calculated under 0.35 eV measure 0.49 to 0.60. The ordered alloys, InAs, GaSb, AlSb, AlP, BP, BAs, BeTe, CdSe, the polar faces of CdS, compound contacts on any of these but Si and Ge, hole barriers, interface energies and the effect of changing the face are unchecked.", "properties": {"electron barrier": {"bar": "missed, with an error in a change of 0.42 eV, against a bar of 0.40 and 1.50 for predicting no change, once two partly finished cases are counted", "least_change_taken_as_resolved": "0.45 eV"}}, "failed": {"a barrier's change between two contacts on one III–V crystal": "an error in a change of 0.22 eV, against a bar of 0.40 and 0.17 for predicting no change", "a barrier's change between two nitrides or other such compounds on Si or Ge": "an error in a change of 0.36 eV, against a bar of 0.40 and 0.26 for predicting no change"}}, "notes": ["arsenic's chemical potential is against its layers as r²SCAN relaxed them, which lie much further apart than in grey arsenic", "every interface is clean and at 0 K; the search lets the outer 3 to 4 Å of each crystal mix, which for a reactive metal can take up most or all of the contact, as that may be only 11 Å thick", "the search is short and can miss the lowest arrangement, and the barriers have no image lowering or band bending", "the k-mesh is shifted to leave out the zone's centre, so states at a band's very edge aren't sampled; a negative barrier means that the Fermi level lies in the band, and its size is rough", "VASP supplied the band edges' small steps from the k-mesh to the true extrema, and the spin–orbit shift", "the two mixed elements' chemical potentials differ as the energies of formation of GaAs and GaSb do, or as nearly as the contact allows", "Ga₂AsSb is an ordered crystal, which stands for the alloy with equal parts", "a parent compound's calculated gap is 0.2 to 0.4 eV too narrow, so this crystal's is probably narrower than the real alloy's"], "caution": "Some of these results are doubtful; see the notes after them.", "electron_barrier_eV": 0.17, "hole_barrier_eV": 0.24, "hse06_band_gap_eV": 0.41, "interface_energy_J_per_m2": 0.53, "interface_energy_with_no_reservoir_J_per_m2": 1.21, "values_are": "means over the cells", "cells_without_a_result": 0, "barrier_standard_error_eV": 0.07, "barrier_standard_error_is": "from the 0.14 eV by which such a contact's cells usually scatter", "chemical_potentials_against_the_elements_eV": {"Ga": -0.2, "As": -0.63, "Sb": -0.2, "Pt": -0.69, "Si": -0.69}, "cells": [{"contact_face": "(100)", "contact_strains_percent": [-0.7, -1.9], "area_angstrom2": 104.6, "formula": "As24Ga56Pt51Sb24Si40", "electron_barrier_eV": 0.11, "hole_barrier_eV": 0.3, "interface_energy_J_per_m2": 0.6, "rough_electron_barriers_at_the_semiconductors_upper_and_lower_faces_from_the_field_in_its_middle_eV": [0.27, -0.05], "k_mesh": [4, 2, 1], "largest_force_eV_per_angstrom": 0.09, "relaxation_settled": true, "thickest_mixed_layer_angstrom": 1.5, "contact_atoms": 91, "contact_atoms_over_3.6_angstrom_from_the_semiconductors": 54, "structure_from_the_learned_potential": {"lattice_angstrom": [[4.176, 4.176, 0.0], [-12.527, 12.527, 0.0], [2.87, -6.026, 38.489]], "species": ["Pt", "Pt", "Pt", "Pt", "Pt", "Pt", "Pt", "Pt", "Pt", "Pt", "Si", "Si", "Si", "Si", "Si", "Si", "Si", "Si", "Si", "Si", "Pt", "Pt", "Pt", "Pt", "Pt", "Pt", "Pt", "Pt", "Pt", "Pt", "Ga", "Ga", "Ga", "Ga", "Ga", "Ga", "Ga", "Sb", "Pt", "Sb", "Sb", "Sb", "Sb", "Sb", "Ga", "Ga", "Ga", "Ga", "Ga", "Ga", "As", "As", "As", "As", "As", "As", "Ga", "Ga", "Ga", "Ga", "Ga", "Ga", "Sb", "Sb", "Sb", "Sb", "Sb", "Sb", "Ga", "Ga", "Ga", "Ga", "Ga", "Ga", "As", "As", "As", "As", "As", "As", "Ga", "Ga", "Ga", "Ga", "Ga", "Ga", "Sb", "Sb", "Sb", "Sb", "Sb", "Sb", "Ga", "Ga", "Ga", "Ga", "Ga", "Ga", "As", "As", "As", "As", "As", "As", "Ga", "Ga", "Ga", "Ga", "Ga", "Ga", "Sb", "Sb", "Sb", "Sb", "Sb", "Sb", "Ga", "Ga", "Ga", "Ga", "Ga", "Ga", "As", "As", "As", "As", "As", "As", "Ga", "Ga", "Ga", "Ga", "Ga", "Ga", "Ga", "Pt", "Pt", "Pt", "Pt", "Pt", "Pt", "Pt", "Pt", "Pt", "Pt", "Si", "Si", "Si", "Si", "Si", "Si", "Si", "Si", "Si", "Si", "Pt", "Pt", "Pt", "Pt", "Pt", "Pt", "Pt", "Pt", "Pt", "Pt", "Si", "Si", "Si", "Si", "Si", "Si", "Si", "Si", "Si", "Si", "Pt", "Pt", "Pt", "Pt", "Pt", "Pt", "Pt", "Pt", "Pt", "Pt", "Si", "Si", "Si", "Si", "Si", "Si", "Si", "Si", "Si", "Si"], "cartesian_positions_angstrom": [[-5.476, 11.598, -16.511], [-0.447, 6.589, -16.477], [-2.962, 9.097, -16.429], [-4.273, 5.277, -16.426], [2.054, 4.069, -16.422], [-11.781, 12.749, -16.399], [-9.311, 10.284, -16.43], [-7.999, 14.086, -16.372], [-6.744, 7.765, -16.36], [-1.752, 2.77, -16.329], [0.483, 2.443, -15.383], [-7.067, 9.976, -15.406], [-2.05, 4.967, -15.355], [-4.532, 7.507, -15.299], [-9.593, 12.485, -15.26], [-1.084, 8.35, -14.461], [-3.569, 10.813, -14.43], [1.392, 5.856, -14.432], [-6.14, 13.478, -14.391], [-8.614, 15.876, -14.308], [-5.809, 11.206, -13.774], [-11.283, 13.368, -13.697], [-3.704, 5.813, -13.666], [-0.822, 6.122, -13.664], [-8.652, 10.847, -13.683], [1.68, 3.675, -13.617], [-6.19, 8.335, -13.536], [-3.211, 8.622, -13.538], [-8.321, 13.675, -13.541], [-1.079, 3.129, -13.486], [-3.265, 3.672, -12.513], [-4.307, 12.727, -12.478], [-6.037, 6.194, -12.189], [-9.721, 12.294, -11.873], [2.48, 5.264, -11.832], [-2.44, 6.939, -11.74], [-6.016, 10.001, -11.608], [0.525, 2.823, -11.319], [-12.021, 12.742, -11.025], [-7.618, 14.295, -10.962], [-0.045, 6.49, -10.415], [-8.394, 10.248, -10.295], [-3.906, 10.425, -10.134], [-4.352, 6.344, -10.053], [-0.0, 4.196, -8.946], [-8.373, 12.624, -8.883], [-0.013, 0.005, -8.719], [-4.189, 4.203, -8.577], [-4.207, 8.424, -8.505], [-4.208, 12.463, -8.514], [-6.354, 12.528, -7.307], [-10.437, 12.537, -7.369], [-2.086, 8.331, -7.202], [-6.291, 8.397, -7.172], [2.059, 4.16, -7.411], [-2.023, 4.162, -7.367], [-6.281, 10.494, -5.873], [-10.44, 10.447, -5.935], [-2.077, 6.226, -5.898], [-6.26, 6.269, -5.87], [-10.441, 14.608, -5.944], [2.096, 6.257, -5.95], [-4.176, 10.439, -4.326], [-8.351, 10.439, -4.326], [0.0, 6.264, -4.326], [-4.176, 6.264, -4.326], [-8.351, 14.615, -4.326], [0.0, 2.088, -4.326], [-8.351, 8.351, -2.748], [-8.351, 12.527, -2.748], [-4.176, 4.176, -2.748], [-4.176, 8.351, -2.748], [0.0, 0.0, -2.748], [0.0, 4.176, -2.748], [-6.264, 12.527, -1.374], [-10.439, 12.527, -1.374], [-2.088, 8.351, -1.374], [-6.264, 8.351, -1.374], [2.088, 4.176, -1.374], [-2.088, 4.176, -1.374], [-6.264, 10.439, 0.0], [-10.439, 10.439, 0.0], [-2.088, 6.264, 0.0], [-6.264, 6.264, 0.0], [-10.439, 14.615, 0.0], [2.088, 6.264, 0.0], [-4.176, 10.439, 1.579], [-8.351, 10.439, 1.579], [0.0, 6.264, 1.579], [-4.176, 6.264, 1.579], [-8.351, 14.615, 1.579], [0.0, 2.088, 1.579], [-8.351, 8.351, 3.158], [-8.351, 12.527, 3.158], [-4.176, 4.176, 3.158], [-4.176, 8.351, 3.158], [0.0, 0.0, 3.158], [0.0, 4.176, 3.158], [-6.264, 12.527, 4.531], [-10.439, 12.527, 4.531], [-2.088, 8.351, 4.531], [-6.264, 8.351, 4.531], [2.088, 4.176, 4.531], [-2.088, 4.176, 4.531], [-6.288, 10.452, 5.907], [-10.445, 10.444, 5.897], [-2.087, 6.26, 5.936], [-6.249, 6.264, 5.894], [-10.434, 14.605, 5.903], [2.082, 6.263, 5.926], [-4.17, 10.468, 7.431], [0.02, 1.958, 7.482], [-8.344, 14.61, 7.489], [-8.382, 10.519, 7.486], [0.001, 6.293, 7.546], [-4.194, 6.253, 7.53], [0.07, 4.082, 8.952], [-8.381, 8.4, 8.984], [-4.228, 8.406, 9.031], [-8.342, 12.59, 9.148], [-0.045, 8.382, 9.223], [-8.291, 16.601, 9.193], [-1.963, 4.028, 10.338], [-6.303, 8.497, 10.349], [-6.226, 12.481, 10.409], [2.08, 3.973, 10.443], [-10.396, 12.555, 10.655], [-2.279, 8.472, 10.59], [2.107, 6.103, 11.643], [-2.602, 10.684, 11.709], [-9.857, 10.333, 11.696], [-6.208, 10.45, 11.961], [1.58, 2.236, 12.271], [-3.349, 7.135, 12.455], [-0.97, 4.823, 12.477], [-10.546, 12.457, 13.428], [3.246, 3.806, 13.591], [-0.571, 2.513, 13.573], [-4.268, 11.263, 13.532], [-1.751, 8.816, 13.697], [-8.186, 10.187, 13.582], [0.7, 6.315, 13.694], [-3.133, 5.034, 13.738], [-5.554, 7.454, 13.707], [-6.805, 13.858, 13.825], [-9.052, 14.116, 14.283], [-3.999, 9.116, 14.396], [1.064, 4.097, 14.418], [-6.469, 11.625, 14.408], [-1.498, 6.637, 14.536], [0.282, 0.851, 15.252], [-7.285, 8.449, 15.181], [-2.256, 3.386, 15.381], [-4.762, 5.91, 15.429], [-9.777, 10.953, 15.373], [-10.072, 13.182, 16.309], [-0.028, 3.087, 16.359], [-7.555, 10.61, 16.373], [-5.09, 8.172, 16.412], [-4.712, 11.035, 16.389], [-2.554, 5.619, 16.505], [-2.218, 8.507, 16.516], [2.813, 3.485, 16.454], [0.299, 5.982, 16.489], [-7.214, 13.506, 16.555], [2.513, 5.666, 17.364], [-0.009, 8.16, 17.429], [-2.53, 10.721, 17.367], [-5.004, 13.188, 17.378], [-7.512, 15.72, 17.352], [-0.823, 4.806, 18.266], [-3.362, 7.329, 18.274], [-5.842, 9.836, 18.216], [-8.365, 12.315, 18.26], [1.677, 2.303, 18.225], [-0.533, 2.593, 19.195], [-3.048, 5.109, 19.245], [-5.566, 7.624, 19.227], [-8.044, 10.109, 19.211], [-10.564, 12.619, 19.188], [0.787, 6.42, 19.293], [-1.743, 8.942, 19.294], [-4.236, 11.427, 19.266], [-6.725, 13.926, 19.33], [3.296, 3.914, 19.278], [1.075, 4.21, 20.241], [-1.414, 6.731, 20.246], [-3.966, 9.218, 20.285], [-6.441, 11.712, 20.275], [-8.947, 14.234, 20.243], [-2.269, 3.365, 21.106], [-4.815, 5.889, 21.125], [-7.296, 8.364, 21.126], [-9.785, 10.888, 21.122], [0.219, 0.87, 21.118]]}, "structure_relaxed_in_r2scan": {"lattice_angstrom": [[4.176, 4.176, 0.0], [-12.527, 12.527, 0.0], [2.556, -6.102, 38.28]], "species": ["Pt", "Pt", "Pt", "Pt", "Pt", "Pt", "Pt", "Pt", "Pt", "Pt", "Si", "Si", "Si", "Si", "Si", "Si", "Si", "Si", "Si", "Si", "Pt", "Pt", "Pt", "Pt", "Pt", "Pt", "Pt", "Pt", "Pt", "Pt", "Ga", "Ga", "Ga", "Ga", "Ga", "Ga", "Ga", "Sb", "Pt", "Sb", "Sb", "Sb", "Sb", "Sb", "Ga", "Ga", "Ga", "Ga", "Ga", "Ga", "As", "As", "As", "As", "As", "As", "Ga", "Ga", "Ga", "Ga", "Ga", "Ga", "Sb", "Sb", "Sb", "Sb", "Sb", "Sb", "Ga", "Ga", "Ga", "Ga", "Ga", "Ga", "As", "As", "As", "As", "As", "As", "Ga", "Ga", "Ga", "Ga", "Ga", "Ga", "Sb", "Sb", "Sb", "Sb", "Sb", "Sb", "Ga", "Ga", "Ga", "Ga", "Ga", "Ga", "As", "As", "As", "As", "As", "As", "Ga", "Ga", "Ga", "Ga", "Ga", "Ga", "Sb", "Sb", "Sb", "Sb", "Sb", "Sb", "Ga", "Ga", "Ga", "Ga", "Ga", "Ga", "As", "As", "As", "As", "As", "As", "Ga", "Ga", "Ga", "Ga", "Ga", "Ga", "Ga", "Pt", "Pt", "Pt", "Pt", "Pt", "Pt", "Pt", "Pt", "Pt", "Pt", "Si", "Si", "Si", "Si", "Si", "Si", "Si", "Si", "Si", "Si", "Pt", "Pt", "Pt", "Pt", "Pt", "Pt", "Pt", "Pt", "Pt", "Pt", "Si", "Si", "Si", "Si", "Si", "Si", "Si", "Si", "Si", "Si", "Pt", "Pt", "Pt", "Pt", "Pt", "Pt", "Pt", "Pt", "Pt", "Pt", "Si", "Si", "Si", "Si", "Si", "Si", "Si", "Si", "Si", "Si"], "cartesian_positions_angstrom": [[-5.276, 11.71, -16.377], [-0.222, 6.684, -16.307], [-2.728, 9.186, -16.293], [-4.009, 5.369, -16.278], [2.294, 4.149, -16.299], [-11.534, 12.812, -16.249], [-9.122, 10.429, -16.314], [-7.769, 14.16, -16.224], [-6.517, 7.879, -16.23], [-1.498, 2.858, -16.203], [0.747, 2.534, -15.266], [-6.872, 10.065, -15.272], [-1.779, 5.021, -15.162], [-4.314, 7.602, -15.185], [-9.337, 12.573, -15.094], [-0.826, 8.436, -14.319], [-3.365, 10.888, -14.335], [1.671, 5.92, -14.304], [-5.916, 13.536, -14.294], [-8.365, 15.953, -14.091], [-5.599, 11.266, -13.661], [-11.045, 13.463, -13.571], [-3.445, 5.922, -13.605], [-0.53, 6.22, -13.525], [-8.438, 10.887, -13.544], [1.925, 3.748, -13.477], [-5.972, 8.37, -13.415], [-2.963, 8.707, -13.463], [-8.066, 13.737, -13.395], [-0.823, 3.227, -13.384], [-2.978, 3.84, -12.394], [-4.061, 12.668, -12.349], [-5.978, 6.261, -12.02], [-9.583, 12.417, -11.762], [2.639, 5.382, -11.732], [-2.328, 7.062, -11.63], [-5.937, 10.081, -11.522], [0.736, 2.803, -11.236], [-11.93, 12.722, -10.943], [-7.394, 14.262, -10.805], [0.134, 6.449, -10.514], [-8.355, 10.329, -10.294], [-3.883, 10.428, -10.006], [-4.259, 6.361, -10.007], [0.003, 4.213, -8.919], [-8.385, 12.712, -8.813], [-0.052, -0.011, -8.683], [-4.174, 4.171, -8.612], [-4.186, 8.404, -8.425], [-4.257, 12.512, -8.504], [-6.38, 12.541, -7.26], [-10.457, 12.54, -7.336], [-2.05, 8.29, -7.193], [-6.311, 8.408, -7.172], [2.034, 4.158, -7.366], [-2.029, 4.129, -7.356], [-6.278, 10.482, -5.858], [-10.445, 10.46, -5.909], [-2.073, 6.19, -5.891], [-6.26, 6.263, -5.88], [-10.446, 14.603, -5.92], [2.095, 6.237, -5.93], [-4.176, 10.439, -4.326], [-8.351, 10.439, -4.326], [0.0, 6.264, -4.326], [-4.176, 6.264, -4.326], [-8.351, 14.615, -4.326], [0.0, 2.088, -4.326], [-8.351, 8.351, -2.748], [-8.351, 12.527, -2.748], [-4.176, 4.176, -2.748], [-4.176, 8.351, -2.748], [0.0, 0.0, -2.748], [0.0, 4.176, -2.748], [-6.264, 12.527, -1.374], [-10.439, 12.527, -1.374], [-2.088, 8.351, -1.374], [-6.264, 8.351, -1.374], [2.088, 4.176, -1.374], [-2.088, 4.176, -1.374], [-6.264, 10.439, 0.0], [-10.439, 10.439, 0.0], [-2.088, 6.264, 0.0], [-6.264, 6.264, 0.0], [-10.439, 14.615, 0.0], [2.088, 6.264, 0.0], [-4.176, 10.439, 1.579], [-8.351, 10.439, 1.579], [0.0, 6.264, 1.579], [-4.176, 6.264, 1.579], [-8.351, 14.615, 1.579], [0.0, 2.088, 1.579], [-8.351, 8.351, 3.158], [-8.351, 12.527, 3.158], [-4.176, 4.176, 3.158], [-4.176, 8.351, 3.158], [0.0, 0.0, 3.158], [0.0, 4.176, 3.158], [-6.264, 12.527, 4.531], [-10.439, 12.527, 4.531], [-2.088, 8.351, 4.531], [-6.264, 8.351, 4.531], [2.088, 4.176, 4.531], [-2.088, 4.176, 4.531], [-6.281, 10.449, 5.912], [-10.427, 10.443, 5.882], [-2.079, 6.254, 5.942], [-6.248, 6.264, 5.896], [-10.432, 14.606, 5.893], [2.078, 6.266, 5.925], [-4.165, 10.477, 7.433], [0.022, 1.958, 7.458], [-8.33, 14.627, 7.444], [-8.383, 10.541, 7.479], [0.004, 6.3, 7.554], [-4.188, 6.264, 7.523], [0.078, 4.07, 8.927], [-8.4, 8.421, 8.964], [-4.228, 8.411, 9.025], [-8.349, 12.636, 9.11], [-0.053, 8.398, 9.208], [-8.261, 16.601, 9.148], [-1.97, 3.949, 10.289], [-6.318, 8.522, 10.307], [-6.25, 12.501, 10.376], [2.122, 3.902, 10.407], [-10.397, 12.541, 10.595], [-2.264, 8.459, 10.596], [2.044, 6.029, 11.58], [-2.62, 10.698, 11.643], [-9.874, 10.355, 11.658], [-6.263, 10.463, 11.918], [1.517, 2.172, 12.165], [-3.384, 7.104, 12.402], [-0.992, 4.805, 12.383], [-10.635, 12.451, 13.456], [3.205, 3.701, 13.586], [-0.605, 2.465, 13.491], [-4.287, 11.201, 13.469], [-1.765, 8.743, 13.707], [-8.228, 10.264, 13.552], [0.674, 6.239, 13.642], [-3.149, 4.984, 13.673], [-5.582, 7.389, 13.654], [-6.873, 13.855, 13.764], [-9.1, 14.042, 14.325], [-4.044, 9.058, 14.254], [1.016, 4.032, 14.328], [-6.468, 11.635, 14.34], [-1.53, 6.548, 14.442], [0.231, 0.816, 15.174], [-7.334, 8.47, 15.02], [-2.297, 3.356, 15.287], [-4.781, 5.899, 15.344], [-9.849, 10.964, 15.322], [-10.178, 13.175, 16.343], [-0.086, 3.032, 16.272], [-7.624, 10.589, 16.307], [-5.171, 8.196, 16.317], [-4.776, 11.076, 16.292], [-2.627, 5.614, 16.446], [-2.286, 8.532, 16.434], [2.746, 3.476, 16.403], [0.236, 5.996, 16.431], [-7.309, 13.545, 16.492], [2.442, 5.642, 17.326], [-0.08, 8.16, 17.36], [-2.597, 10.744, 17.255], [-5.086, 13.194, 17.283], [-7.598, 15.718, 17.342], [-0.879, 4.751, 18.155], [-3.417, 7.299, 18.165], [-5.862, 9.816, 18.094], [-8.378, 12.266, 18.178], [1.636, 2.261, 18.194], [-0.564, 2.552, 19.136], [-3.072, 5.077, 19.178], [-5.598, 7.588, 19.14], [-8.032, 10.053, 19.113], [-10.538, 12.544, 19.158], [0.737, 6.373, 19.235], [-1.778, 8.897, 19.194], [-4.259, 11.389, 19.149], [-6.728, 13.852, 19.253], [3.288, 3.847, 19.228], [1.05, 4.183, 20.198], [-1.472, 6.731, 20.208], [-4.033, 9.21, 20.201], [-6.441, 11.673, 20.228], [-8.948, 14.196, 20.221], [-2.34, 3.396, 21.02], [-4.905, 5.913, 21.018], [-7.369, 8.362, 21.029], [-9.836, 10.909, 21.031], [0.163, 0.886, 21.032]]}}, {"contact_face": "(100)", "contact_strains_percent": [2.6, -5.1], "area_angstrom2": 104.6, "formula": "As24Ga56Pt50Sb26Si40", "electron_barrier_eV": 0.17, "hole_barrier_eV": 0.24, "interface_energy_J_per_m2": 0.51, "k_mesh": [4, 2, 1], "largest_force_eV_per_angstrom": 0.074, "relaxation_settled": true, "thickest_mixed_layer_angstrom": 0.0, "contact_atoms": 90, "contact_atoms_over_3.6_angstrom_from_the_semiconductors": 58, "structure_from_the_learned_potential": {"lattice_angstrom": [[4.176, 8.351, 0.0], [-8.351, 8.351, 0.0], [0.081, 5.35, 38.909]], "species": ["Pt", "Pt", "Pt", "Pt", "Pt", "Pt", "Pt", "Pt", "Pt", "Pt", "Si", "Si", "Si", "Si", "Si", "Si", "Si", "Si", "Si", "Si", "Pt", "Pt", "Pt", "Pt", "Pt", "Pt", "Pt", "Pt", "Pt", "Pt", "Ga", "Ga", "Ga", "Ga", "Ga", "Ga", "Ga", "Ga", "Sb", "Sb", "Sb", "Sb", "Sb", "Sb", "Ga", "Ga", "Ga", "Ga", "Ga", "Ga", "As", "As", "As", "As", "As", "As", "Ga", "Ga", "Ga", "Ga", "Ga", "Ga", "Sb", "Sb", "Sb", "Sb", "Sb", "Sb", "Ga", "Ga", "Ga", "Ga", "Ga", "Ga", "As", "As", "As", "As", "As", "As", "Ga", "Ga", "Ga", "Ga", "Ga", "Ga", "Sb", "Sb", "Sb", "Sb", "Sb", "Sb", "Ga", "Ga", "Ga", "Ga", "Ga", "Ga", "As", "As", "As", "As", "As", "As", "Ga", "Ga", "Ga", "Ga", "Ga", "Ga", "Sb", "Sb", "Sb", "Sb", "Sb", "Sb", "Ga", "Ga", "Ga", "Ga", "Ga", "Ga", "As", "As", "As", "As", "As", "As", "Ga", "Ga", "Ga", "Ga", "Ga", "Sb", "Sb", "Ga", "Pt", "Pt", "Pt", "Pt", "Pt", "Pt", "Pt", "Pt", "Pt", "Pt", "Si", "Si", "Si", "Si", "Si", "Si", "Si", "Si", "Si", "Si", "Pt", "Pt", "Pt", "Pt", "Pt", "Pt", "Pt", "Pt", "Pt", "Pt", "Si", "Si", "Si", "Si", "Si", "Si", "Si", "Si", "Si", "Si", "Pt", "Pt", "Pt", "Pt", "Pt", "Pt", "Pt", "Pt", "Pt", "Pt", "Si", "Si", "Si", "Si", "Si", "Si", "Si", "Si", "Si", "Si"], "cartesian_positions_angstrom": [[-2.729, 7.17, -16.672], [-0.004, 6.128, -16.682], [-4.373, 13.842, -16.637], [0.824, 2.79, -16.616], [3.113, 8.853, -16.583], [-3.528, 10.516, -16.596], [-1.911, 3.825, -16.556], [-0.874, 9.5, -16.564], [-6.715, 7.813, -16.492], [-1.705, 12.804, -16.446], [0.915, 8.203, -15.546], [-5.653, 9.898, -15.522], [1.813, 4.829, -15.528], [-4.972, 6.53, -15.435], [0.084, 11.5, -15.407], [-1.513, 5.714, -14.751], [-0.579, 2.238, -14.605], [-2.324, 9.156, -14.563], [-3.876, 15.81, -14.419], [-3.145, 12.52, -14.401], [0.674, 6.346, -13.956], [-6.75, 11.324, -13.905], [-3.245, 7.069, -13.883], [-4.981, 13.813, -13.826], [2.523, 8.61, -13.786], [-2.368, 3.634, -13.74], [-5.959, 8.274, -13.711], [-0.127, 9.637, -13.706], [-0.938, 13.061, -13.659], [-4.036, 10.462, -13.645], [-0.131, 4.283, -12.641], [-1.138, 7.587, -12.55], [-1.774, 11.032, -12.328], [-6.165, 6.403, -12.078], [-3.177, 5.329, -12.052], [2.135, 6.843, -11.909], [1.948, 10.192, -11.876], [-6.234, 9.962, -11.857], [-3.992, 10.446, -10.508], [-4.106, 14.621, -10.415], [-0.043, 6.345, -10.357], [-0.021, 2.05, -10.314], [-0.091, 10.465, -10.203], [-4.381, 6.24, -9.985], [-4.2, 12.502, -8.812], [-4.033, 8.472, -8.7], [-4.139, 16.676, -8.702], [-0.029, 4.163, -8.706], [-0.016, 8.355, -8.626], [-0.062, 12.471, -8.514], [-2.18, 12.515, -7.258], [-6.205, 8.384, -7.343], [-6.264, 12.538, -7.358], [2.115, 8.336, -7.31], [-2.088, 4.169, -7.266], [-2.054, 8.368, -7.224], [-2.098, 10.458, -5.879], [-6.265, 6.294, -5.928], [-6.264, 10.453, -5.936], [2.092, 6.256, -5.928], [2.098, 10.418, -5.909], [-2.09, 6.257, -5.892], [0.0, 10.439, -4.326], [-4.176, 6.264, -4.326], [-4.176, 10.439, -4.326], [-4.176, 14.615, -4.326], [0.0, 2.088, -4.326], [0.0, 6.264, -4.326], [-4.176, 4.176, -2.748], [-4.176, 8.351, -2.748], [-4.176, 12.527, -2.748], [0.0, 0.0, -2.748], [0.0, 4.176, -2.748], [0.0, 8.351, -2.748], [-2.088, 12.527, -1.374], [-6.264, 8.351, -1.374], [-6.264, 12.527, -1.374], [2.088, 8.351, -1.374], [-2.088, 4.176, -1.374], [-2.088, 8.351, -1.374], [-2.088, 10.439, 0.0], [-6.264, 6.264, 0.0], [-6.264, 10.439, 0.0], [2.088, 6.264, 0.0], [2.088, 10.439, 0.0], [-2.088, 6.264, 0.0], [0.0, 10.439, 1.579], [-4.176, 6.264, 1.579], [-4.176, 10.439, 1.579], [-4.176, 14.615, 1.579], [0.0, 2.088, 1.579], [0.0, 6.264, 1.579], [-4.176, 4.176, 3.158], [-4.176, 8.351, 3.158], [-4.176, 12.527, 3.158], [0.0, 0.0, 3.158], [0.0, 4.176, 3.158], [0.0, 8.351, 3.158], [-2.088, 12.527, 4.531], [-6.264, 8.351, 4.531], [-6.264, 12.527, 4.531], [2.088, 8.351, 4.531], [-2.088, 4.176, 4.531], [-2.088, 8.351, 4.531], [-2.095, 10.422, 5.899], [-6.224, 6.286, 5.883], [-6.245, 10.437, 5.921], [2.062, 6.264, 5.902], [2.076, 10.434, 5.937], [-2.098, 6.266, 5.92], [-4.156, 14.607, 7.401], [-4.153, 10.387, 7.525], [0.02, 2.099, 7.517], [-0.047, 10.359, 7.514], [-4.176, 6.333, 7.524], [-0.02, 6.332, 7.535], [-0.041, 12.513, 8.962], [-3.939, 12.53, 8.983], [4.086, 8.309, 9.01], [0.028, 4.221, 9.07], [-4.178, 8.386, 9.253], [-0.193, 8.346, 9.272], [-5.993, 12.864, 10.246], [-2.169, 4.153, 10.304], [-6.378, 7.914, 10.333], [1.994, 8.466, 10.466], [-1.958, 12.453, 10.515], [-2.231, 8.327, 10.852], [-2.71, 6.075, 11.806], [1.861, 10.543, 11.843], [2.616, 6.538, 11.877], [-5.116, 11.716, 12.171], [-2.09, 14.382, 12.147], [-7.327, 9.239, 12.424], [0.045, 4.504, 12.555], [-1.698, 10.966, 12.534], [-2.47, 8.726, 13.503], [-3.994, 15.37, 13.643], [-4.334, 6.465, 13.749], [0.576, 11.427, 13.822], [1.657, 8.225, 13.901], [-0.804, 2.315, 13.895], [-3.384, 12.369, 13.874], [-5.194, 9.935, 13.893], [2.285, 5.076, 13.992], [-1.66, 5.789, 14.059], [-0.346, 9.349, 14.404], [-1.13, 12.853, 14.625], [-6.056, 7.812, 14.613], [0.509, 6.401, 14.825], [-6.906, 11.348, 14.829], [-3.458, 10.465, 15.421], [-1.908, 3.836, 15.498], [3.144, 8.848, 15.601], [-2.771, 7.257, 15.579], [-4.346, 13.861, 15.645], [-1.704, 9.265, 16.484], [-7.591, 7.575, 16.52], [-2.576, 12.528, 16.627], [-0.091, 2.572, 16.647], [-4.901, 6.558, 16.649], [0.123, 11.58, 16.659], [-5.709, 9.868, 16.694], [0.93, 8.199, 16.735], [-0.951, 5.905, 16.747], [1.797, 4.867, 16.759], [2.733, 6.912, 17.639], [1.867, 10.237, 17.625], [-3.152, 5.222, 17.654], [-3.913, 8.58, 17.615], [-4.778, 11.871, 17.638], [-7.292, 9.375, 18.449], [0.196, 4.365, 18.496], [-0.645, 7.723, 18.492], [-1.471, 11.02, 18.434], [-2.298, 14.394, 18.444], [-4.069, 15.7, 19.419], [-0.732, 2.318, 19.436], [-1.582, 5.658, 19.501], [-2.413, 9.009, 19.472], [-3.24, 12.349, 19.439], [1.584, 8.384, 19.536], [0.738, 11.701, 19.481], [-4.268, 6.708, 19.509], [-5.095, 10.057, 19.557], [2.406, 5.046, 19.561], [0.62, 6.331, 20.542], [-0.231, 9.652, 20.526], [-1.046, 13.021, 20.493], [-6.054, 8.014, 20.518], [-6.87, 11.348, 20.55], [3.151, 8.825, 21.345], [-1.871, 3.805, 21.331], [-2.754, 7.157, 21.369], [-3.604, 10.483, 21.409], [-4.403, 13.851, 21.36]]}, "structure_relaxed_in_r2scan": {"lattice_angstrom": [[4.176, 8.351, 0.0], [-8.351, 8.351, 0.0], [0.088, 5.36, 38.845]], "species": ["Pt", "Pt", "Pt", "Pt", "Pt", "Pt", "Pt", "Pt", "Pt", "Pt", "Si", "Si", "Si", "Si", "Si", "Si", "Si", "Si", "Si", "Si", "Pt", "Pt", "Pt", "Pt", "Pt", "Pt", "Pt", "Pt", "Pt", "Pt", "Ga", "Ga", "Ga", "Ga", "Ga", "Ga", "Ga", "Ga", "Sb", "Sb", "Sb", "Sb", "Sb", "Sb", "Ga", "Ga", "Ga", "Ga", "Ga", "Ga", "As", "As", "As", "As", "As", "As", "Ga", "Ga", "Ga", "Ga", "Ga", "Ga", "Sb", "Sb", "Sb", "Sb", "Sb", "Sb", "Ga", "Ga", "Ga", "Ga", "Ga", "Ga", "As", "As", "As", "As", "As", "As", "Ga", "Ga", "Ga", "Ga", "Ga", "Ga", "Sb", "Sb", "Sb", "Sb", "Sb", "Sb", "Ga", "Ga", "Ga", "Ga", "Ga", "Ga", "As", "As", "As", "As", "As", "As", "Ga", "Ga", "Ga", "Ga", "Ga", "Ga", "Sb", "Sb", "Sb", "Sb", "Sb", "Sb", "Ga", "Ga", "Ga", "Ga", "Ga", "Ga", "As", "As", "As", "As", "As", "As", "Ga", "Ga", "Ga", "Ga", "Ga", "Sb", "Sb", "Ga", "Pt", "Pt", "Pt", "Pt", "Pt", "Pt", "Pt", "Pt", "Pt", "Pt", "Si", "Si", "Si", "Si", "Si", "Si", "Si", "Si", "Si", "Si", "Pt", "Pt", "Pt", "Pt", "Pt", "Pt", "Pt", "Pt", "Pt", "Pt", "Si", "Si", "Si", "Si", "Si", "Si", "Si", "Si", "Si", "Si", "Pt", "Pt", "Pt", "Pt", "Pt", "Pt", "Pt", "Pt", "Pt", "Pt", "Si", "Si", "Si", "Si", "Si", "Si", "Si", "Si", "Si", "Si"], "cartesian_positions_angstrom": [[-2.752, 7.154, -16.667], [-0.008, 6.124, -16.656], [-4.392, 13.824, -16.617], [0.819, 2.787, -16.566], [3.088, 8.851, -16.554], [-3.544, 10.489, -16.552], [-1.922, 3.831, -16.54], [-0.886, 9.491, -16.541], [-6.73, 7.801, -16.45], [-1.716, 12.78, -16.434], [0.899, 8.21, -15.508], [-5.659, 9.88, -15.475], [1.794, 4.838, -15.497], [-4.979, 6.51, -15.427], [0.062, 11.502, -15.38], [-1.501, 5.703, -14.726], [-0.582, 2.238, -14.541], [-2.341, 9.144, -14.531], [-3.848, 15.847, -14.358], [-3.15, 12.549, -14.38], [0.666, 6.36, -13.944], [-6.746, 11.325, -13.885], [-3.233, 7.042, -13.907], [-4.974, 13.858, -13.84], [2.542, 8.607, -13.768], [-2.384, 3.64, -13.753], [-5.932, 8.248, -13.663], [-0.162, 9.65, -13.709], [-0.965, 13.097, -13.636], [-4.027, 10.491, -13.637], [-0.14, 4.28, -12.673], [-1.161, 7.578, -12.563], [-1.774, 11.069, -12.3], [-6.133, 6.415, -11.977], [-3.136, 5.348, -12.051], [2.134, 6.871, -11.893], [1.973, 10.203, -11.884], [-6.274, 9.948, -11.843], [-4.005, 10.446, -10.531], [-4.109, 14.593, -10.421], [-0.036, 6.383, -10.359], [-0.026, 2.025, -10.277], [-0.069, 10.489, -10.202], [-4.325, 6.219, -9.965], [-4.191, 12.497, -8.814], [-4.015, 8.461, -8.713], [-4.165, 16.645, -8.695], [0.004, 4.162, -8.724], [-0.029, 8.38, -8.614], [-0.057, 12.468, -8.487], [-2.182, 12.51, -7.252], [-6.205, 8.381, -7.358], [-6.251, 12.534, -7.354], [2.104, 8.332, -7.297], [-2.065, 4.169, -7.271], [-2.059, 8.376, -7.213], [-2.1, 10.46, -5.871], [-6.263, 6.295, -5.932], [-6.267, 10.444, -5.94], [2.09, 6.251, -5.924], [2.102, 10.42, -5.909], [-2.088, 6.253, -5.894], [0.0, 10.439, -4.326], [-4.176, 6.264, -4.326], [-4.176, 10.439, -4.326], [-4.176, 14.615, -4.326], [0.0, 2.088, -4.326], [0.0, 6.264, -4.326], [-4.176, 4.176, -2.748], [-4.176, 8.351, -2.748], [-4.176, 12.527, -2.748], [0.0, 0.0, -2.748], [0.0, 4.176, -2.748], [0.0, 8.351, -2.748], [-2.088, 12.527, -1.374], [-6.264, 8.351, -1.374], [-6.264, 12.527, -1.374], [2.088, 8.351, -1.374], [-2.088, 4.176, -1.374], [-2.088, 8.351, -1.374], [-2.088, 10.439, 0.0], [-6.264, 6.264, 0.0], [-6.264, 10.439, 0.0], [2.088, 6.264, 0.0], [2.088, 10.439, 0.0], [-2.088, 6.264, 0.0], [0.0, 10.439, 1.579], [-4.176, 6.264, 1.579], [-4.176, 10.439, 1.579], [-4.176, 14.615, 1.579], [0.0, 2.088, 1.579], [0.0, 6.264, 1.579], [-4.176, 4.176, 3.158], [-4.176, 8.351, 3.158], [-4.176, 12.527, 3.158], [0.0, 0.0, 3.158], [0.0, 4.176, 3.158], [0.0, 8.351, 3.158], [-2.088, 12.527, 4.531], [-6.264, 8.351, 4.531], [-6.264, 12.527, 4.531], [2.088, 8.351, 4.531], [-2.088, 4.176, 4.531], [-2.088, 8.351, 4.531], [-2.088, 10.418, 5.898], [-6.214, 6.294, 5.884], [-6.241, 10.436, 5.92], [2.066, 6.264, 5.905], [2.078, 10.431, 5.936], [-2.096, 6.27, 5.922], [-4.145, 14.61, 7.393], [-4.147, 10.396, 7.515], [0.024, 2.096, 7.509], [-0.039, 10.359, 7.506], [-4.168, 6.354, 7.53], [-0.018, 6.343, 7.533], [-0.028, 12.52, 8.939], [-3.921, 12.54, 8.973], [4.075, 8.307, 9.009], [0.044, 4.224, 9.051], [-4.186, 8.419, 9.272], [-0.21, 8.356, 9.276], [-5.972, 12.873, 10.238], [-2.16, 4.164, 10.291], [-6.388, 7.896, 10.342], [1.982, 8.46, 10.468], [-1.93, 12.456, 10.503], [-2.237, 8.311, 10.87], [-2.734, 6.069, 11.823], [1.825, 10.553, 11.819], [2.589, 6.536, 11.912], [-5.135, 11.746, 12.205], [-2.081, 14.361, 12.18], [-7.349, 9.232, 12.426], [0.05, 4.539, 12.535], [-1.636, 10.978, 12.508], [-2.505, 8.781, 13.533], [-4.029, 15.394, 13.678], [-4.334, 6.48, 13.764], [0.567, 11.348, 13.842], [1.58, 8.251, 13.929], [-0.804, 2.335, 13.866], [-3.355, 12.334, 13.861], [-5.246, 9.934, 13.921], [2.297, 5.033, 14.028], [-1.64, 5.812, 14.062], [-0.404, 9.348, 14.51], [-1.107, 12.84, 14.581], [-6.062, 7.809, 14.617], [0.534, 6.374, 14.843], [-6.934, 11.33, 14.818], [-3.447, 10.431, 15.389], [-1.902, 3.848, 15.492], [3.154, 8.837, 15.551], [-2.776, 7.231, 15.591], [-4.329, 13.825, 15.639], [-1.729, 9.25, 16.555], [-7.599, 7.549, 16.52], [-2.566, 12.495, 16.603], [-0.1, 2.56, 16.636], [-4.902, 6.522, 16.64], [0.143, 11.567, 16.632], [-5.704, 9.86, 16.7], [0.927, 8.191, 16.747], [-0.947, 5.892, 16.757], [1.817, 4.86, 16.78], [2.717, 6.916, 17.633], [1.862, 10.228, 17.622], [-3.152, 5.214, 17.643], [-3.944, 8.555, 17.625], [-4.775, 11.86, 17.632], [-7.307, 9.374, 18.421], [0.185, 4.358, 18.472], [-0.655, 7.718, 18.493], [-1.466, 11.022, 18.425], [-2.305, 14.38, 18.408], [-4.065, 15.689, 19.39], [-0.736, 2.308, 19.409], [-1.586, 5.644, 19.49], [-2.426, 9.001, 19.474], [-3.242, 12.346, 19.406], [1.582, 8.371, 19.535], [0.736, 11.704, 19.45], [-4.266, 6.712, 19.481], [-5.104, 10.06, 19.529], [2.404, 5.061, 19.553], [0.627, 6.328, 20.553], [-0.221, 9.652, 20.511], [-1.037, 13.02, 20.478], [-6.055, 8.008, 20.503], [-6.865, 11.356, 20.539], [3.16, 8.817, 21.312], [-1.865, 3.805, 21.294], [-2.76, 7.157, 21.34], [-3.604, 10.481, 21.358], [-4.402, 13.86, 21.324]]}}, {"contact_face": "(001)", "contact_strains_percent": [3.4, -0.2], "area_angstrom2": 104.6, "formula": "As24Ga55Pt51Sb24Si39", "electron_barrier_eV": 0.21, "hole_barrier_eV": 0.2, "interface_energy_J_per_m2": 0.42, "k_mesh": [4, 2, 1], "largest_force_eV_per_angstrom": 0.049, "relaxation_settled": true, "thickest_mixed_layer_angstrom": 1.3, "contact_atoms": 90, "contact_atoms_over_3.6_angstrom_from_the_semiconductors": 48, "structure_from_the_learned_potential": {"lattice_angstrom": [[4.176, 8.351, 0.0], [-8.351, 8.351, 0.0], [-2.018, 1.88, 38.521]], "species": ["Pt", "Pt", "Pt", "Pt", "Pt", "Si", "Si", "Si", "Si", "Si", "Si", "Si", "Si", "Si", "Ga", "Pt", "Pt", "Pt", "Pt", "Pt", "Pt", "Pt", "Pt", "Pt", "Pt", "Ga", "Ga", "Ga", "Ga", "Ga", "Ga", "Sb", "Sb", "Sb", "Sb", "Sb", "Sb", "Ga", "Ga", "Ga", "Ga", "Ga", "Ga", "As", "As", "As", "As", "As", "As", "Ga", "Ga", "Ga", "Ga", "Ga", "Ga", "Sb", "Sb", "Sb", "Sb", "Sb", "Sb", "Ga", "Ga", "Ga", "Ga", "Ga", "Ga", "As", "As", "As", "As", "As", "As", "Ga", "Ga", "Ga", "Ga", "Ga", "Ga", "Sb", "Sb", "Sb", "Sb", "Sb", "Sb", "Ga", "Ga", "Ga", "Ga", "Ga", "Ga", "As", "As", "As", "As", "As", "As", "Ga", "Ga", "Ga", "Ga", "Ga", "Ga", "Sb", "Sb", "Sb", "Sb", "Sb", "Sb", "Ga", "Ga", "Ga", "Ga", "Ga", "Ga", "As", "As", "As", "As", "As", "Pt", "As", "Ga", "Ga", "Ga", "Ga", "Ga", "Ga", "Pt", "Pt", "Pt", "Pt", "Pt", "Pt", "Pt", "Pt", "Pt", "Pt", "Si", "Si", "Si", "Si", "Si", "Si", "Si", "Si", "Si", "Si", "Pt", "Pt", "Pt", "Pt", "Pt", "Pt", "Pt", "Pt", "Pt", "Pt", "Si", "Si", "Si", "Si", "Si", "Si", "Si", "Si", "Si", "Si", "Pt", "Pt", "Pt", "Pt", "Pt", "Pt", "Pt", "Pt", "Pt", "Pt", "Si", "Si", "Si", "Si", "Si", "Si", "Si", "Si", "Si", "Si", "Pt", "Pt", "Pt", "Pt", "Pt"], "cartesian_positions_angstrom": [[-1.764, 3.3, -16.11], [1.543, 4.921, -16.115], [-4.289, 8.3, -16.08], [-0.943, 9.973, -16.06], [-3.498, 14.978, -16.038], [1.682, 9.285, -15.411], [0.89, 2.522, -15.292], [-4.964, 5.855, -15.268], [-4.12, 12.498, -15.242], [-1.602, 7.5, -15.272], [0.841, 6.467, -14.376], [-1.625, 11.446, -14.221], [-4.951, 9.808, -14.21], [-4.138, 16.508, -14.178], [-2.42, 4.882, -14.022], [-5.178, 14.145, -13.867], [-2.585, 9.111, -13.839], [-5.898, 7.518, -13.846], [0.765, 10.86, -13.871], [-0.002, 4.153, -13.821], [1.972, 8.296, -13.202], [-7.086, 9.989, -13.091], [-4.791, 4.928, -13.045], [-3.741, 11.574, -13.007], [-1.023, 6.802, -12.95], [-3.585, 7.196, -12.522], [-2.984, 14.092, -12.532], [-1.313, 2.344, -12.485], [-0.396, 9.225, -12.41], [-6.221, 12.291, -12.366], [2.297, 6.511, -11.419], [-0.152, 6.287, -10.406], [-3.585, 10.588, -10.38], [0.316, 2.039, -10.413], [-4.735, 6.203, -10.267], [-0.723, 10.416, -10.06], [-3.772, 14.643, -10.017], [-4.181, 8.399, -8.795], [0.031, 4.158, -8.841], [-0.144, 8.279, -8.66], [-4.182, 4.207, -8.62], [0.03, 0.119, -8.627], [-4.055, 12.477, -8.582], [-2.038, 12.537, -7.151], [-6.23, 8.454, -7.28], [-6.247, 12.556, -7.362], [2.038, 8.36, -7.361], [-2.04, 4.117, -7.362], [-2.169, 8.273, -7.254], [-2.089, 10.39, -5.88], [-6.256, 6.335, -5.887], [-6.258, 10.514, -5.909], [2.091, 6.279, -5.947], [2.082, 10.414, -5.933], [-2.1, 6.19, -5.913], [0.0, 10.439, -4.326], [-4.176, 6.264, -4.326], [-4.176, 10.439, -4.326], [-4.176, 14.615, -4.326], [0.0, 2.088, -4.326], [0.0, 6.264, -4.326], [-4.176, 4.176, -2.748], [-4.176, 8.351, -2.748], [-4.176, 12.527, -2.748], [0.0, 0.0, -2.748], [0.0, 4.176, -2.748], [0.0, 8.351, -2.748], [-2.088, 12.527, -1.374], [-6.264, 8.351, -1.374], [-6.264, 12.527, -1.374], [2.088, 8.351, -1.374], [-2.088, 4.176, -1.374], [-2.088, 8.351, -1.374], [-2.088, 10.439, 0.0], [-6.264, 6.264, 0.0], [-6.264, 10.439, 0.0], [2.088, 6.264, 0.0], [2.088, 10.439, 0.0], [-2.088, 6.264, 0.0], [0.0, 10.439, 1.579], [-4.176, 6.264, 1.579], [-4.176, 10.439, 1.579], [-4.176, 14.615, 1.579], [0.0, 2.088, 1.579], [0.0, 6.264, 1.579], [-4.176, 4.176, 3.158], [-4.176, 8.351, 3.158], [-4.176, 12.527, 3.158], [0.0, 0.0, 3.158], [0.0, 4.176, 3.158], [0.0, 8.351, 3.158], [-2.088, 12.527, 4.531], [-6.264, 8.351, 4.531], [-6.264, 12.527, 4.531], [2.088, 8.351, 4.531], [-2.088, 4.176, 4.531], [-2.088, 8.351, 4.531], [-2.025, 10.448, 5.873], [-6.292, 6.259, 5.937], [-6.343, 10.447, 5.895], [2.087, 6.263, 5.978], [2.168, 10.422, 5.874], [-2.108, 6.27, 5.898], [-4.175, 10.462, 7.339], [0.095, 10.522, 7.415], [-4.184, 6.173, 7.529], [-0.075, 6.296, 7.531], [-0.023, 1.999, 7.592], [-4.152, 14.556, 7.631], [-4.202, 8.388, 8.843], [-0.036, 8.481, 9.015], [-0.229, 4.176, 9.074], [-4.103, 12.357, 9.156], [-4.03, 4.121, 9.209], [-4.182, 16.597, 9.328], [1.938, 4.07, 10.184], [-1.995, 9.338, 10.416], [1.95, 8.435, 10.549], [-1.926, 11.879, 10.509], [-2.064, 4.262, 10.749], [-4.348, 8.794, 11.152], [-6.725, 8.333, 11.291], [2.468, 6.095, 11.361], [-2.003, 2.101, 12.176], [-3.678, 13.704, 12.298], [-4.394, 6.567, 12.303], [1.474, 3.302, 12.47], [-1.15, 8.442, 12.524], [-2.044, 5.87, 12.972], [-1.49, 12.616, 12.94], [1.217, 7.658, 13.068], [-7.926, 9.411, 13.186], [-4.496, 11.022, 13.222], [-6.52, 7.004, 13.718], [-0.661, 3.573, 13.839], [0.176, 10.285, 13.798], [2.595, 5.295, 13.869], [-3.336, 8.515, 13.841], [0.108, 5.856, 14.224], [-2.287, 10.75, 14.187], [-3.339, 4.215, 14.174], [3.4, 7.644, 14.326], [-5.718, 9.306, 14.319], [-2.522, 6.764, 15.196], [-1.732, 13.544, 15.193], [0.782, 8.521, 15.298], [-5.024, 11.936, 15.369], [-0.092, 1.861, 15.398], [-3.982, 14.483, 16.008], [-1.514, 9.43, 16.038], [-2.354, 2.799, 16.052], [-4.906, 7.752, 16.075], [1.014, 4.451, 16.091], [2.769, 8.472, 16.651], [-3.884, 5.146, 16.498], [-6.368, 10.154, 16.625], [-0.548, 6.798, 16.553], [-2.988, 11.832, 16.619], [2.224, 6.104, 17.299], [-0.349, 11.122, 17.274], [-7.016, 7.776, 17.315], [-1.145, 4.428, 17.291], [-3.667, 9.435, 17.275], [2.218, 10.187, 18.302], [-4.461, 6.792, 18.285], [1.408, 3.478, 18.321], [-1.116, 8.456, 18.294], [-3.587, 13.506, 18.28], [1.147, 7.576, 18.902], [-1.303, 12.628, 18.917], [-8.04, 9.256, 18.926], [-2.185, 5.921, 18.868], [-4.666, 10.927, 18.908], [0.196, 10.245, 19.594], [-6.483, 6.903, 19.62], [-0.618, 3.565, 19.612], [-3.152, 8.565, 19.584], [-5.607, 13.588, 19.598], [3.356, 7.585, 20.241], [-3.288, 4.244, 20.208], [-5.818, 9.255, 20.216], [0.034, 5.895, 20.195], [-2.484, 10.947, 20.198], [0.809, 8.544, 21.207], [-1.684, 13.593, 21.257], [-0.033, 1.85, 21.246], [-2.549, 6.886, 21.2], [-5.02, 11.889, 21.224], [-4.024, 14.46, 21.953], [-2.313, 2.776, 21.914], [-4.858, 7.782, 21.926], [1.022, 4.427, 21.935], [-1.5, 9.444, 21.87]]}, "structure_relaxed_in_r2scan": {"lattice_angstrom": [[4.176, 8.351, 0.0], [-8.351, 8.351, 0.0], [-1.959, 1.844, 38.552]], "species": ["Pt", "Pt", "Pt", "Pt", "Pt", "Si", "Si", "Si", "Si", "Si", "Si", "Si", "Si", "Si", "Ga", "Pt", "Pt", "Pt", "Pt", "Pt", "Pt", "Pt", "Pt", "Pt", "Pt", "Ga", "Ga", "Ga", "Ga", "Ga", "Ga", "Sb", "Sb", "Sb", "Sb", "Sb", "Sb", "Ga", "Ga", "Ga", "Ga", "Ga", "Ga", "As", "As", "As", "As", "As", "As", "Ga", "Ga", "Ga", "Ga", "Ga", "Ga", "Sb", "Sb", "Sb", "Sb", "Sb", "Sb", "Ga", "Ga", "Ga", "Ga", "Ga", "Ga", "As", "As", "As", "As", "As", "As", "Ga", "Ga", "Ga", "Ga", "Ga", "Ga", "Sb", "Sb", "Sb", "Sb", "Sb", "Sb", "Ga", "Ga", "Ga", "Ga", "Ga", "Ga", "As", "As", "As", "As", "As", "As", "Ga", "Ga", "Ga", "Ga", "Ga", "Ga", "Sb", "Sb", "Sb", "Sb", "Sb", "Sb", "Ga", "Ga", "Ga", "Ga", "Ga", "Ga", "As", "As", "As", "As", "As", "Pt", "As", "Ga", "Ga", "Ga", "Ga", "Ga", "Ga", "Pt", "Pt", "Pt", "Pt", "Pt", "Pt", "Pt", "Pt", "Pt", "Pt", "Si", "Si", "Si", "Si", "Si", "Si", "Si", "Si", "Si", "Si", "Pt", "Pt", "Pt", "Pt", "Pt", "Pt", "Pt", "Pt", "Pt", "Pt", "Si", "Si", "Si", "Si", "Si", "Si", "Si", "Si", "Si", "Si", "Pt", "Pt", "Pt", "Pt", "Pt", "Pt", "Pt", "Pt", "Pt", "Pt", "Si", "Si", "Si", "Si", "Si", "Si", "Si", "Si", "Si", "Si", "Pt", "Pt", "Pt", "Pt", "Pt"], "cartesian_positions_angstrom": [[-1.85, 3.318, -16.156], [1.485, 4.954, -16.129], [-4.379, 8.318, -16.105], [-1.031, 9.992, -16.09], [-3.549, 15.01, -16.074], [1.698, 9.273, -15.435], [0.846, 2.552, -15.327], [-4.991, 5.887, -15.351], [-4.144, 12.497, -15.262], [-1.614, 7.504, -15.272], [0.82, 6.474, -14.353], [-1.657, 11.321, -14.131], [-4.99, 9.78, -14.201], [-4.118, 16.53, -14.221], [-2.446, 4.859, -14.07], [-5.168, 14.137, -13.858], [-2.635, 9.067, -13.818], [-5.924, 7.485, -13.842], [0.757, 10.83, -13.893], [-0.052, 4.126, -13.812], [2.035, 8.302, -13.244], [-7.112, 10.004, -13.136], [-4.813, 4.899, -13.203], [-3.812, 11.558, -13.023], [-1.07, 6.76, -12.96], [-3.668, 7.137, -12.535], [-2.989, 14.036, -12.545], [-1.34, 2.328, -12.456], [-0.388, 9.181, -12.427], [-6.298, 12.343, -12.399], [2.387, 6.669, -11.41], [-0.104, 6.252, -10.418], [-3.602, 10.57, -10.356], [0.282, 2.056, -10.389], [-4.687, 6.254, -10.124], [-0.737, 10.403, -10.089], [-3.562, 14.661, -9.978], [-4.183, 8.451, -8.703], [0.013, 4.161, -8.824], [-0.11, 8.274, -8.672], [-4.231, 4.151, -8.577], [0.065, 0.143, -8.61], [-4.046, 12.482, -8.582], [-2.06, 12.51, -7.113], [-6.223, 8.481, -7.228], [-6.249, 12.583, -7.363], [2.061, 8.351, -7.352], [-2.058, 4.104, -7.352], [-2.14, 8.266, -7.243], [-2.085, 10.364, -5.868], [-6.252, 6.337, -5.882], [-6.259, 10.554, -5.895], [2.092, 6.284, -5.94], [2.084, 10.402, -5.928], [-2.105, 6.174, -5.912], [0.0, 10.439, -4.326], [-4.176, 6.264, -4.326], [-4.176, 10.439, -4.326], [-4.176, 14.615, -4.326], [0.0, 2.088, -4.326], [0.0, 6.264, -4.326], [-4.176, 4.176, -2.748], [-4.176, 8.351, -2.748], [-4.176, 12.527, -2.748], [0.0, 0.0, -2.748], [0.0, 4.176, -2.748], [0.0, 8.351, -2.748], [-2.088, 12.527, -1.374], [-6.264, 8.351, -1.374], [-6.264, 12.527, -1.374], [2.088, 8.351, -1.374], [-2.088, 4.176, -1.374], [-2.088, 8.351, -1.374], [-2.088, 10.439, 0.0], [-6.264, 6.264, 0.0], [-6.264, 10.439, 0.0], [2.088, 6.264, 0.0], [2.088, 10.439, 0.0], [-2.088, 6.264, 0.0], [0.0, 10.439, 1.579], [-4.176, 6.264, 1.579], [-4.176, 10.439, 1.579], [-4.176, 14.615, 1.579], [0.0, 2.088, 1.579], [0.0, 6.264, 1.579], [-4.176, 4.176, 3.158], [-4.176, 8.351, 3.158], [-4.176, 12.527, 3.158], [0.0, 0.0, 3.158], [0.0, 4.176, 3.158], [0.0, 8.351, 3.158], [-2.088, 12.527, 4.531], [-6.264, 8.351, 4.531], [-6.264, 12.527, 4.531], [2.088, 8.351, 4.531], [-2.088, 4.176, 4.531], [-2.088, 8.351, 4.531], [-2.039, 10.449, 5.879], [-6.294, 6.264, 5.939], [-6.321, 10.453, 5.884], [2.082, 6.259, 5.972], [2.135, 10.432, 5.849], [-2.123, 6.27, 5.908], [-4.18, 10.495, 7.359], [0.083, 10.551, 7.408], [-4.196, 6.206, 7.55], [-0.079, 6.322, 7.519], [-0.042, 2.124, 7.501], [-4.169, 14.592, 7.594], [-4.161, 8.431, 8.889], [-0.019, 8.504, 8.993], [-0.238, 4.228, 9.089], [-4.088, 12.414, 9.14], [-4.051, 4.139, 9.202], [-4.182, 16.751, 9.118], [1.955, 4.08, 10.208], [-2.028, 9.326, 10.357], [2.0, 8.413, 10.467], [-1.953, 11.886, 10.504], [-2.098, 4.264, 10.75], [-4.432, 8.681, 11.233], [-6.827, 8.236, 11.052], [2.481, 6.106, 11.38], [-2.024, 2.07, 12.064], [-3.373, 14.202, 12.021], [-4.463, 6.557, 12.518], [1.476, 3.254, 12.479], [-1.159, 8.363, 12.465], [-2.043, 5.809, 13.004], [-1.481, 12.638, 12.932], [1.213, 7.617, 13.069], [-7.847, 9.244, 13.146], [-4.566, 10.866, 13.262], [-6.573, 6.879, 14.076], [-0.665, 3.462, 13.798], [0.208, 10.234, 13.746], [2.707, 5.272, 13.816], [-3.262, 8.453, 13.885], [0.176, 5.738, 14.107], [-2.253, 10.693, 14.077], [-3.273, 4.127, 14.189], [3.438, 7.564, 14.326], [-5.716, 9.147, 14.336], [-2.5, 6.695, 15.241], [-1.72, 13.335, 15.262], [0.776, 8.496, 15.285], [-5.018, 11.88, 15.348], [-0.059, 1.772, 15.331], [-4.062, 14.432, 16.15], [-1.476, 9.459, 16.037], [-2.302, 2.762, 16.073], [-4.823, 7.748, 16.161], [1.04, 4.465, 16.047], [2.768, 8.452, 16.627], [-3.87, 5.089, 16.547], [-6.381, 10.141, 16.616], [-0.52, 6.791, 16.566], [-3.021, 11.816, 16.659], [2.194, 6.075, 17.339], [-0.295, 11.093, 17.289], [-6.97, 7.735, 17.322], [-1.095, 4.417, 17.267], [-3.597, 9.424, 17.3], [2.235, 10.14, 18.302], [-4.434, 6.747, 18.327], [1.431, 3.458, 18.296], [-1.094, 8.442, 18.275], [-3.599, 13.461, 18.345], [1.18, 7.56, 18.924], [-1.288, 12.57, 18.933], [-8.014, 9.206, 18.925], [-2.139, 5.876, 18.886], [-4.656, 10.88, 18.93], [0.212, 10.192, 19.607], [-6.475, 6.852, 19.645], [-0.602, 3.512, 19.581], [-3.114, 8.52, 19.599], [-5.646, 13.529, 19.638], [3.362, 7.546, 20.248], [-3.3, 4.229, 20.208], [-5.828, 9.228, 20.224], [0.035, 5.87, 20.212], [-2.482, 10.903, 20.211], [0.815, 8.508, 21.222], [-1.708, 13.543, 21.27], [-0.034, 1.82, 21.227], [-2.543, 6.848, 21.223], [-5.038, 11.839, 21.241], [-4.022, 14.461, 21.956], [-2.283, 2.785, 21.892], [-4.827, 7.807, 21.928], [1.014, 4.423, 21.947], [-1.49, 9.448, 21.895]]}}, {"contact_face": "(001)", "contact_strains_percent": [5.2, -1.9], "area_angstrom2": 104.6, "formula": "As24Ga56Pt60Sb25Si50", "electron_barrier_eV": 0.2, "hole_barrier_eV": 0.21, "interface_energy_J_per_m2": 0.61, "rough_electron_barriers_at_the_semiconductors_upper_and_lower_faces_from_the_field_in_its_middle_eV": [0.26, 0.14], "k_mesh": [4, 2, 1], "largest_force_eV_per_angstrom": 0.072, "relaxation_settled": true, "thickest_mixed_layer_angstrom": 0.0, "contact_atoms": 110, "contact_atoms_over_3.6_angstrom_from_the_semiconductors": 71, "structure_from_the_learned_potential": {"lattice_angstrom": [[4.176, 4.176, 0.0], [-12.527, 12.527, 0.0], [1.916, -1.037, 41.905]], "species": ["Pt", "Pt", "Pt", "Pt", "Pt", "Si", "Si", "Si", "Si", "Si", "Si", "Si", "Si", "Si", "Si", "Pt", "Pt", "Pt", "Pt", "Pt", "Pt", "Pt", "Pt", "Pt", "Pt", "Ga", "Ga", "Ga", "Ga", "Ga", "Ga", "Ga", "Sb", "Sb", "Sb", "Sb", "Sb", "Sb", "Ga", "Ga", "Ga", "Ga", "Ga", "Ga", "As", "As", "As", "As", "As", "As", "Ga", "Ga", "Ga", "Ga", "Ga", "Ga", "Sb", "Sb", "Sb", "Sb", "Sb", "Sb", "Ga", "Ga", "Ga", "Ga", "Ga", "Ga", "As", "As", "As", "As", "As", "As", "Ga", "Ga", "Ga", "Ga", "Ga", "Ga", "Sb", "Sb", "Sb", "Sb", "Sb", "Sb", "Ga", "Ga", "Ga", "Ga", "Ga", "Ga", "As", "As", "As", "As", "As", "As", "Ga", "Ga", "Ga", "Ga", "Ga", "Ga", "Sb", "Sb", "Sb", "Sb", "Sb", "Sb", "Ga", "Ga", "Ga", "Ga", "Ga", "Ga", "As", "As", "As", "As", "As", "As", "Ga", "Ga", "Ga", "Ga", "Sb", "Ga", "Ga", "Ga", "Pt", "Pt", "Pt", "Pt", "Pt", "Pt", "Pt", "Pt", "Pt", "Pt", "Si", "Si", "Si", "Si", "Si", "Si", "Si", "Si", "Si", "Si", "Pt", "Pt", "Pt", "Pt", "Pt", "Pt", "Pt", "Pt", "Pt", "Pt", "Si", "Si", "Si", "Si", "Si", "Si", "Si", "Si", "Si", "Si", "Pt", "Pt", "Pt", "Pt", "Pt", "Pt", "Pt", "Pt", "Pt", "Pt", "Si", "Si", "Si", "Si", "Si", "Si", "Si", "Si", "Si", "Si", "Pt", "Pt", "Pt", "Pt", "Pt", "Pt", "Pt", "Pt", "Pt", "Pt", "Si", "Si", "Si", "Si", "Si", "Si", "Si", "Si", "Si", "Si", "Pt", "Pt", "Pt", "Pt", "Pt"], "cartesian_positions_angstrom": [[-2.806, 4.269, -16.303], [-10.324, 11.754, -16.213], [-0.321, 1.764, -16.23], [-5.307, 6.814, -16.201], [-7.862, 9.307, -16.16], [-7.695, 11.86, -15.46], [-2.613, 6.932, -15.446], [-10.18, 14.499, -15.376], [-0.109, 4.449, -15.372], [-5.057, 9.443, -15.315], [0.132, 7.149, -14.533], [-7.452, 14.728, -14.462], [-2.294, 9.751, -14.428], [-4.776, 12.164, -14.361], [2.651, 4.776, -14.411], [-3.968, 5.481, -14.093], [-1.576, 3.127, -14.046], [-11.545, 13.065, -14.018], [-9.122, 10.533, -13.942], [-6.485, 8.104, -13.94], [-6.89, 12.625, -13.283], [-1.864, 7.674, -13.224], [-9.477, 15.279, -13.16], [0.629, 5.188, -13.145], [-4.253, 10.131, -13.072], [-9.408, 12.741, -12.703], [0.47, 2.595, -12.587], [-4.396, 7.529, -12.555], [-6.852, 10.173, -12.515], [-1.893, 5.193, -12.43], [-4.197, 4.333, -11.679], [-6.002, 14.233, -11.546], [0.846, 6.083, -10.498], [-8.409, 14.744, -10.515], [-3.795, 10.434, -10.342], [-5.072, 6.402, -10.12], [-0.447, 2.107, -10.116], [-8.023, 10.363, -10.104], [-8.351, 12.639, -8.802], [0.008, 8.284, -8.784], [0.03, 4.231, -8.664], [-8.387, 16.656, -8.656], [-4.125, 12.462, -8.598], [-4.222, 8.436, -8.619], [-6.274, 12.556, -7.333], [-10.426, 12.533, -7.355], [-2.081, 8.266, -7.329], [-6.253, 8.374, -7.186], [2.08, 4.144, -7.245], [-2.094, 4.261, -7.334], [-6.277, 10.497, -5.891], [-10.427, 10.456, -5.932], [-2.1, 6.265, -5.883], [-6.249, 6.224, -5.911], [-10.443, 14.579, -5.901], [2.09, 6.29, -5.93], [-4.176, 10.439, -4.326], [-8.351, 10.439, -4.326], [0.0, 6.264, -4.326], [-4.176, 6.264, -4.326], [-8.351, 14.615, -4.326], [0.0, 2.088, -4.326], [-8.351, 8.351, -2.748], [-8.351, 12.527, -2.748], [-4.176, 4.176, -2.748], [-4.176, 8.351, -2.748], [0.0, 0.0, -2.748], [0.0, 4.176, -2.748], [-6.264, 12.527, -1.374], [-10.439, 12.527, -1.374], [-2.088, 8.351, -1.374], [-6.264, 8.351, -1.374], [2.088, 4.176, -1.374], [-2.088, 4.176, -1.374], [-6.264, 10.439, 0.0], [-10.439, 10.439, 0.0], [-2.088, 6.264, 0.0], [-6.264, 6.264, 0.0], [-10.439, 14.615, 0.0], [2.088, 6.264, 0.0], [-4.176, 10.439, 1.579], [-8.351, 10.439, 1.579], [0.0, 6.264, 1.579], [-4.176, 6.264, 1.579], [-8.351, 14.615, 1.579], [0.0, 2.088, 1.579], [-8.351, 8.351, 3.158], [-8.351, 12.527, 3.158], [-4.176, 4.176, 3.158], [-4.176, 8.351, 3.158], [0.0, 0.0, 3.158], [0.0, 4.176, 3.158], [-6.264, 12.527, 4.531], [-10.439, 12.527, 4.531], [-2.088, 8.351, 4.531], [-6.264, 8.351, 4.531], [2.088, 4.176, 4.531], [-2.088, 4.176, 4.531], [-6.243, 10.432, 5.889], [-10.464, 10.449, 5.929], [-2.094, 6.266, 5.892], [-6.256, 6.277, 5.902], [-10.443, 14.604, 5.939], [2.08, 6.261, 5.907], [-8.319, 10.408, 7.458], [-0.02, 6.245, 7.473], [-4.163, 10.475, 7.493], [-4.172, 6.29, 7.487], [-0.031, 2.057, 7.525], [-8.365, 14.614, 7.559], [-0.022, 8.345, 9.018], [-8.245, 12.45, 9.065], [-0.032, 4.166, 9.079], [-4.117, 8.393, 9.078], [-8.35, 8.382, 9.114], [4.062, 4.185, 9.192], [-10.35, 12.379, 10.324], [-2.168, 4.263, 10.369], [-6.232, 8.212, 10.465], [-1.98, 8.543, 10.519], [-6.234, 12.498, 10.566], [1.876, 4.186, 10.646], [-5.365, 10.346, 11.362], [-10.091, 14.468, 11.548], [-2.46, 6.36, 11.548], [-5.766, 6.346, 12.274], [-0.204, 1.428, 12.458], [-10.463, 11.17, 12.499], [-7.736, 8.854, 12.756], [-2.838, 3.684, 12.722], [-6.135, 12.803, 13.222], [1.38, 5.167, 13.291], [-1.186, 7.793, 13.26], [-3.929, 10.52, 13.336], [-8.717, 15.498, 13.385], [-3.661, 6.054, 13.725], [-8.415, 10.95, 14.037], [-10.639, 13.345, 14.117], [-5.736, 8.285, 14.189], [-0.82, 3.373, 14.183], [-3.266, 8.439, 14.471], [-8.161, 13.398, 14.486], [-0.664, 5.827, 14.475], [-5.932, 10.816, 14.618], [1.766, 3.276, 14.671], [2.008, 6.063, 15.47], [-5.5, 13.604, 15.455], [-0.489, 8.698, 15.436], [-3.039, 11.122, 15.532], [-7.905, 16.2, 15.58], [-2.147, 4.808, 16.18], [-7.126, 9.595, 16.302], [-9.471, 12.188, 16.35], [0.493, 2.084, 16.33], [-4.428, 7.044, 16.295], [-2.43, 9.192, 16.854], [-4.995, 11.674, 16.898], [-7.372, 14.199, 16.845], [2.619, 4.171, 16.894], [0.107, 6.704, 16.801], [-5.111, 9.001, 17.566], [-7.592, 11.538, 17.659], [-10.082, 14.078, 17.642], [-0.164, 4.098, 17.515], [-2.548, 6.615, 17.645], [-5.317, 6.324, 18.478], [-7.856, 8.793, 18.531], [-10.294, 11.335, 18.513], [-0.303, 1.328, 18.542], [-2.834, 3.882, 18.43], [-3.807, 10.315, 19.177], [-6.277, 12.839, 19.225], [-8.738, 15.358, 19.179], [1.218, 5.33, 19.146], [-1.212, 7.878, 19.175], [-5.904, 8.243, 19.852], [-8.385, 10.735, 19.902], [-10.878, 13.277, 19.878], [-0.924, 3.31, 19.814], [-3.385, 5.811, 19.858], [-3.198, 8.401, 20.537], [-5.724, 10.884, 20.557], [-8.227, 13.414, 20.556], [1.811, 3.413, 20.491], [-0.691, 5.919, 20.524], [-3.016, 11.109, 21.457], [-5.524, 13.606, 21.502], [-8.006, 16.129, 21.458], [2.011, 6.128, 21.416], [-0.481, 8.634, 21.465], [-4.535, 7.127, 22.143], [-7.028, 9.579, 22.151], [-9.549, 12.112, 22.138], [0.47, 2.135, 22.072], [-2.047, 4.657, 22.108], [-2.42, 9.175, 22.816], [-4.955, 11.645, 22.851], [-7.479, 14.191, 22.835], [2.568, 4.171, 22.778], [0.086, 6.671, 22.808], [-5.091, 9.038, 23.538], [-7.614, 11.527, 23.5], [-10.12, 14.075, 23.473], [-0.093, 4.051, 23.444], [-2.587, 6.573, 23.5], [-5.327, 6.343, 24.414], [-7.845, 8.788, 24.402], [-10.336, 11.322, 24.396], [-0.297, 1.306, 24.33], [-2.822, 3.851, 24.362], [-3.752, 10.287, 25.18], [-6.342, 12.831, 25.152], [-8.832, 15.361, 25.144], [1.236, 5.297, 25.116], [-1.261, 7.838, 25.136]]}, "structure_relaxed_in_r2scan": {"lattice_angstrom": [[4.176, 4.176, 0.0], [-12.527, 12.527, 0.0], [1.971, -1.064, 41.827]], "species": ["Pt", "Pt", "Pt", "Pt", "Pt", "Si", "Si", "Si", "Si", "Si", "Si", "Si", "Si", "Si", "Si", "Pt", "Pt", "Pt", "Pt", "Pt", "Pt", "Pt", "Pt", "Pt", "Pt", "Ga", "Ga", "Ga", "Ga", "Ga", "Ga", "Ga", "Sb", "Sb", "Sb", "Sb", "Sb", "Sb", "Ga", "Ga", "Ga", "Ga", "Ga", "Ga", "As", "As", "As", "As", "As", "As", "Ga", "Ga", "Ga", "Ga", "Ga", "Ga", "Sb", "Sb", "Sb", "Sb", "Sb", "Sb", "Ga", "Ga", "Ga", "Ga", "Ga", "Ga", "As", "As", "As", "As", "As", "As", "Ga", "Ga", "Ga", "Ga", "Ga", "Ga", "Sb", "Sb", "Sb", "Sb", "Sb", "Sb", "Ga", "Ga", "Ga", "Ga", "Ga", "Ga", "As", "As", "As", "As", "As", "As", "Ga", "Ga", "Ga", "Ga", "Ga", "Ga", "Sb", "Sb", "Sb", "Sb", "Sb", "Sb", "Ga", "Ga", "Ga", "Ga", "Ga", "Ga", "As", "As", "As", "As", "As", "As", "Ga", "Ga", "Ga", "Ga", "Sb", "Ga", "Ga", "Ga", "Pt", "Pt", "Pt", "Pt", "Pt", "Pt", "Pt", "Pt", "Pt", "Pt", "Si", "Si", "Si", "Si", "Si", "Si", "Si", "Si", "Si", "Si", "Pt", "Pt", "Pt", "Pt", "Pt", "Pt", "Pt", "Pt", "Pt", "Pt", "Si", "Si", "Si", "Si", "Si", "Si", "Si", "Si", "Si", "Si", "Pt", "Pt", "Pt", "Pt", "Pt", "Pt", "Pt", "Pt", "Pt", "Pt", "Si", "Si", "Si", "Si", "Si", "Si", "Si", "Si", "Si", "Si", "Pt", "Pt", "Pt", "Pt", "Pt", "Pt", "Pt", "Pt", "Pt", "Pt", "Si", "Si", "Si", "Si", "Si", "Si", "Si", "Si", "Si", "Si", "Pt", "Pt", "Pt", "Pt", "Pt"], "cartesian_positions_angstrom": [[-2.822, 4.318, -16.288], [-10.379, 11.851, -16.17], [-0.397, 1.753, -16.349], [-5.407, 6.831, -16.267], [-7.889, 9.298, -16.137], [-7.71, 11.954, -15.38], [-2.63, 6.972, -15.393], [-10.208, 14.463, -15.318], [-0.181, 4.485, -15.285], [-5.118, 9.49, -15.24], [0.181, 7.266, -14.511], [-7.432, 14.845, -14.409], [-2.387, 9.716, -14.366], [-4.778, 12.252, -14.271], [2.494, 4.648, -14.281], [-4.125, 5.609, -14.153], [-1.521, 2.946, -14.099], [-11.806, 13.232, -14.042], [-9.049, 10.636, -13.928], [-6.446, 8.066, -13.906], [-6.851, 12.778, -13.266], [-1.819, 7.626, -13.201], [-9.441, 15.1, -13.102], [0.49, 5.338, -13.09], [-4.32, 10.24, -13.027], [-9.904, 12.649, -12.472], [0.532, 2.771, -12.522], [-4.291, 7.624, -12.502], [-6.871, 10.243, -12.557], [-2.018, 5.091, -12.573], [-4.216, 4.302, -11.7], [-5.893, 14.476, -11.505], [0.863, 6.115, -10.416], [-8.365, 14.64, -10.549], [-3.723, 10.407, -10.325], [-5.014, 6.389, -10.141], [-0.444, 2.101, -10.119], [-7.905, 10.297, -10.08], [-8.323, 12.57, -8.826], [0.012, 8.292, -8.718], [0.041, 4.214, -8.63], [-8.358, 16.613, -8.706], [-4.096, 12.41, -8.572], [-4.208, 8.417, -8.598], [-6.261, 12.555, -7.33], [-10.406, 12.505, -7.373], [-2.08, 8.266, -7.29], [-6.238, 8.362, -7.153], [2.112, 4.11, -7.252], [-2.08, 4.237, -7.297], [-6.278, 10.501, -5.89], [-10.425, 10.445, -5.934], [-2.097, 6.252, -5.868], [-6.244, 6.222, -5.897], [-10.439, 14.551, -5.91], [2.094, 6.257, -5.932], [-4.176, 10.439, -4.326], [-8.351, 10.439, -4.326], [0.0, 6.264, -4.326], [-4.176, 6.264, -4.326], [-8.351, 14.615, -4.326], [0.0, 2.088, -4.326], [-8.351, 8.351, -2.748], [-8.351, 12.527, -2.748], [-4.176, 4.176, -2.748], [-4.176, 8.351, -2.748], [0.0, 0.0, -2.748], [0.0, 4.176, -2.748], [-6.264, 12.527, -1.374], [-10.439, 12.527, -1.374], [-2.088, 8.351, -1.374], [-6.264, 8.351, -1.374], [2.088, 4.176, -1.374], [-2.088, 4.176, -1.374], [-6.264, 10.439, 0.0], [-10.439, 10.439, 0.0], [-2.088, 6.264, 0.0], [-6.264, 6.264, 0.0], [-10.439, 14.615, 0.0], [2.088, 6.264, 0.0], [-4.176, 10.439, 1.579], [-8.351, 10.439, 1.579], [0.0, 6.264, 1.579], [-4.176, 6.264, 1.579], [-8.351, 14.615, 1.579], [0.0, 2.088, 1.579], [-8.351, 8.351, 3.158], [-8.351, 12.527, 3.158], [-4.176, 4.176, 3.158], [-4.176, 8.351, 3.158], [0.0, 0.0, 3.158], [0.0, 4.176, 3.158], [-6.264, 12.527, 4.531], [-10.439, 12.527, 4.531], [-2.088, 8.351, 4.531], [-6.264, 8.351, 4.531], [2.088, 4.176, 4.531], [-2.088, 4.176, 4.531], [-6.243, 10.426, 5.885], [-10.455, 10.455, 5.939], [-2.081, 6.266, 5.888], [-6.256, 6.278, 5.904], [-10.448, 14.602, 5.948], [2.097, 6.258, 5.917], [-8.308, 10.417, 7.458], [-0.013, 6.25, 7.466], [-4.168, 10.495, 7.482], [-4.161, 6.284, 7.466], [-0.028, 2.072, 7.554], [-8.367, 14.642, 7.555], [-0.045, 8.352, 9.01], [-8.204, 12.479, 9.032], [-0.051, 4.2, 9.093], [-4.134, 8.395, 9.037], [-8.354, 8.387, 9.121], [4.042, 4.193, 9.232], [-10.324, 12.399, 10.28], [-2.192, 4.297, 10.381], [-6.217, 8.197, 10.45], [-2.015, 8.563, 10.475], [-6.236, 12.464, 10.561], [1.817, 4.162, 10.696], [-5.334, 10.327, 11.315], [-10.041, 14.455, 11.57], [-2.467, 6.396, 11.533], [-5.801, 6.337, 12.22], [-0.202, 1.325, 12.412], [-10.432, 11.186, 12.414], [-7.8, 8.81, 12.836], [-2.864, 3.655, 12.709], [-6.215, 12.879, 13.227], [1.228, 5.224, 13.236], [-1.2, 7.755, 13.312], [-3.935, 10.467, 13.319], [-8.63, 15.418, 13.374], [-3.662, 6.002, 13.724], [-8.43, 10.968, 14.031], [-10.629, 13.289, 14.117], [-5.743, 8.24, 14.167], [-0.809, 3.299, 14.137], [-3.283, 8.424, 14.467], [-8.178, 13.391, 14.568], [-0.743, 5.754, 14.444], [-5.985, 10.772, 14.49], [1.774, 3.292, 14.55], [1.984, 6.082, 15.402], [-5.499, 13.644, 15.441], [-0.487, 8.702, 15.45], [-3.049, 11.115, 15.494], [-7.925, 16.189, 15.572], [-2.088, 4.732, 16.197], [-7.066, 9.607, 16.308], [-9.49, 12.168, 16.374], [0.552, 2.096, 16.316], [-4.461, 7.053, 16.303], [-2.442, 9.205, 16.821], [-4.98, 11.731, 16.835], [-7.367, 14.2, 16.856], [2.596, 4.222, 16.832], [0.105, 6.707, 16.771], [-5.082, 9.024, 17.544], [-7.562, 11.541, 17.619], [-10.062, 14.101, 17.62], [-0.107, 4.09, 17.49], [-2.547, 6.592, 17.591], [-5.324, 6.298, 18.467], [-7.847, 8.778, 18.505], [-10.3, 11.32, 18.523], [-0.294, 1.31, 18.488], [-2.845, 3.853, 18.422], [-3.833, 10.347, 19.17], [-6.267, 12.835, 19.22], [-8.76, 15.399, 19.159], [1.216, 5.333, 19.149], [-1.246, 7.876, 19.146], [-5.894, 8.224, 19.814], [-8.364, 10.72, 19.849], [-10.871, 13.268, 19.841], [-0.916, 3.278, 19.755], [-3.378, 5.787, 19.829], [-3.221, 8.406, 20.485], [-5.737, 10.887, 20.548], [-8.235, 13.43, 20.498], [1.797, 3.404, 20.467], [-0.715, 5.915, 20.471], [-3.0, 11.138, 21.456], [-5.5, 13.631, 21.487], [-7.997, 16.161, 21.45], [2.031, 6.135, 21.41], [-0.471, 8.636, 21.438], [-4.525, 7.134, 22.115], [-7.024, 9.596, 22.139], [-9.51, 12.109, 22.095], [0.471, 2.122, 22.033], [-2.021, 4.65, 22.074], [-2.427, 9.174, 22.769], [-4.938, 11.674, 22.83], [-7.487, 14.203, 22.797], [2.552, 4.147, 22.767], [0.088, 6.678, 22.778], [-5.079, 9.052, 23.501], [-7.577, 11.565, 23.467], [-10.09, 14.086, 23.414], [-0.057, 4.072, 23.386], [-2.563, 6.584, 23.443], [-5.365, 6.336, 24.355], [-7.837, 8.82, 24.412], [-10.32, 11.289, 24.328], [-0.323, 1.318, 24.273], [-2.812, 3.84, 24.319], [-3.776, 10.274, 25.176], [-6.311, 12.841, 25.126], [-8.841, 15.333, 25.22], [1.259, 5.291, 25.1], [-1.295, 7.833, 25.15]]}}], "notes_on_the_results": {"notes": ["at electron barriers under 0.19 eV the Fermi level is inside r²SCAN's own conduction band, whose electrons may hold the barrier up", "the search could add or remove atoms at the chemical potentials given, as if from a reservoir, and the interface energy includes what that gained; had the two crystals been their only source, with pure elements left over or the alloy's proportions shifted, the same cells would give 1.21 J/m², or less if those elements reacted in turn", "along (001) this ordered alloy is a stack of pure planes, and the search tried only three of each face's four endings, so which parent compound's layer meets the contact, and a surplus of up to a plane, may come from that limit or from only a slight preference"]}, "run_times": ["structure search with the learned potential PET-MAD, 6 runs (128 to 215 atoms): 680 to 1,562 s each on 16 vCPUs (AMD EPYC).", "r²SCAN relaxation in our DFT code, 4 runs (193 to 215 atoms): 200 to 539 s each on 60 vCPUs (Intel Xeon).", "r²SCAN single point in our DFT code (195 atoms): 591 s on 60 vCPUs (Intel Xeon).", "r²SCAN single point in our DFT code, 3 runs (193 to 215 atoms): 164 to 173 s each on 60 vCPUs (AMD EPYC, Intel Xeon)."]}